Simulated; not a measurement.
{"material": "amorphous P₀.₅Sc₀.₅O₁.₂₂N₀.₅₂ on 4H-SiC", "family": "amorphous insulators on GaN and silicon carbide", "design": {"channel": "4H-SiC", "host": "P", "guest": "Sc", "share": 0.5, "nitrogen": 0.3}, "what": "one periodic stack of amorphous P₀.₅Sc₀.₅O₁.₂₂N₀.₅₂ and 4H-SiC(0001), with two interfaces", "formula": "Sc20C120H24N24O56P20Si120", "method": "Quenched from the melt with the learned potential PET-MAD, and partly relaxed in r²SCAN with the channel's inner planes held. The barriers use this stack's line-up, HSE06 edges for the channel, and dielectric-dependent PBE0 edges for the vibrating glass. The channel is two mirrored halves, whose backs are capped with hydrogen and face each other across a gap.", "check_against_measurements": {"summary": "Barriers for holes were compared with 18 photoemission values from three groups, mostly of simple oxides on GaN. A change of insulator within one group's values was 0.63 eV off, against 1.03 eV for predicting no change, but among the metal oxides alone it was hardly better than predicting no change. Barriers for electrons failed the same check (1.6 eV off, no better than no change), and oxynitrides, the interface's own dipole and the other properties are unchecked.", "properties": {"barrier for holes": {"bar": "missed, with an error in a change of 0.63 eV, where 0.5 was allowed and predicting no change gives 1.03", "least_change_taken_as_resolved": "0.65 eV"}}, "failed": {"barrier for electrons": "an error in a change of 1.63 eV, against a bar of 0.50 and 1.60 for predicting no change"}}, "caveats": ["The hybrid's gaps of these glasses can miss those of real films by about 2 eV either way. Silica's is 9.9 eV against a measured 8.9 (Afanas'ev and Stesmans, 2000), and MgO's barriers on GaN are 2.3 eV for holes and 0.1 for electrons, against a measured 1.2 and 2.8 (Supardan and colleagues, 2019)."], "caution": "Some of these results are doubtful; see the notes after them.", "quench_ps": 13.8, "barriers_ev": {"electrons": 1.917, "holes": 0.906}, "r2scan_gap_at_one_k_point_ev": 2.518, "largest_force_left_ev_angstrom": 0.856, "structure_from_learned_potential": {"lattice_angstrom": [[9.228, 5.328, 0.0], [-9.228, 5.328, 0.0], [0.0, 0.0, 45.458]], "sites_fractional": [["Si", 0.0008, 0.502, 0.6049], ["Si", 0.1667, 0.8317, 0.6026], ["Si", 0.0044, 0.0052, 0.6021], ["Si", 0.1655, 0.3342, 0.6026], ["Si", 0.3334, 0.6658, 0.6006], ["Si", 0.3305, 0.1685, 0.6027], ["Si", 0.5041, 0.5019, 0.6052], ["Si", 0.6633, 0.8305, 0.6016], ["Si", 0.4979, 0.9948, 0.6006], ["Si", 0.6649, 0.332, 0.6029], ["Si", 0.8333, 0.6679, 0.6037], ["Si", 0.8287, 0.1633, 0.6051], ["C", 0.1665, 0.6657, 0.5887], ["C", 0.3334, 0.0009, 0.5893], ["C", 0.1665, 0.169, 0.5876], ["C", 0.3347, 0.4998, 0.5895], ["C", 0.4991, 0.8313, 0.5869], ["C", 0.4988, 0.3337, 0.5894], ["C", 0.6674, 0.6669, 0.5889], ["C", 0.8335, 0.9994, 0.5899], ["C", 0.6649, 0.1635, 0.5892], ["C", 0.834, 0.5007, 0.5897], ["C", 0.0015, 0.8357, 0.5895], ["C", 0.996, 0.3324, 0.5903], ["Si", 0.1661, 0.666, 0.5474], ["Si", 0.3334, 0.0005, 0.5474], ["Si", 0.1666, 0.1671, 0.5469], ["Si", 0.3338, 0.4997, 0.5477], ["Si", 0.4998, 0.8328, 0.5463], ["Si", 0.4997, 0.3338, 0.5479], ["Si", 0.6667, 0.6663, 0.5476], ["Si", 0.8336, 0.0002, 0.5478], ["Si", 0.6667, 0.1663, 0.5476], ["Si", 0.8336, 0.5002, 0.5481], ["Si", 1.0, 0.8337, 0.5477], ["Si", 0.9987, 0.3331, 0.5483], ["C", 0.1667, 0.5, 0.5337], ["C", 0.3333, 0.8333, 0.5337], ["C", 0.1667, 1.0, 0.5337], ["C", 0.3333, 0.3333, 0.5337], ["C", 0.5, 0.6667, 0.5337], ["C", 0.5, 0.1667, 0.5337], ["C", 0.6667, 0.5, 0.5337], ["C", 0.8333, 0.8333, 0.5337], ["C", 0.6667, 1.0, 0.5337], ["C", 0.8333, 0.3333, 0.5337], ["C", 0.0, 0.6667, 0.5337], ["C", 0.0, 0.1667, 0.5337], ["Si", 0.1667, 0.5, 0.4921], ["Si", 0.3333, 0.8333, 0.4921], ["Si", 0.1667, 1.0, 0.4921], ["Si", 0.3333, 0.3333, 0.4921], ["Si", 0.5, 0.6667, 0.4921], ["Si", 0.5, 0.1667, 0.4921], ["Si", 0.6667, 0.5, 0.4921], ["Si", 0.8333, 0.8333, 0.4921], ["Si", 0.6667, 1.0, 0.4921], ["Si", 0.8333, 0.3333, 0.4921], ["Si", 0.0, 0.6667, 0.4921], ["Si", 0.0, 0.1667, 0.4921], ["C", 0.1667, 0.6667, 0.4782], ["C", 0.3333, 0.0, 0.4782], ["C", 0.1667, 0.1667, 0.4782], ["C", 0.3333, 0.5, 0.4782], ["C", 0.5, 0.8333, 0.4782], ["C", 0.5, 0.3333, 0.4782], ["C", 0.6667, 0.6667, 0.4782], ["C", 0.8333, 0.0, 0.4782], ["C", 0.6667, 0.1667, 0.4782], ["C", 0.8333, 0.5, 0.4782], ["C", 0.0, 0.8333, 0.4782], ["C", 0.0, 0.3333, 0.4782], ["Si", 0.1667, 0.6667, 0.4367], ["Si", 0.3333, 0.0, 0.4367], ["Si", 0.1667, 0.1667, 0.4367], ["Si", 0.3333, 0.5, 0.4367], ["Si", 0.5, 0.8333, 0.4367], ["Si", 0.5, 0.3333, 0.4367], ["Si", 0.6667, 0.6667, 0.4367], ["Si", 0.8333, 0.0, 0.4367], ["Si", 0.6667, 0.1667, 0.4367], ["Si", 0.8333, 0.5, 0.4367], ["Si", 0.0, 0.8333, 0.4367], ["Si", 0.0, 0.3333, 0.4367], ["C", 1.0, 0.5, 0.423], ["C", 0.1667, 0.8333, 0.423], ["C", 0.0, 0.0, 0.423], ["C", 0.1667, 0.3333, 0.423], ["C", 0.3333, 0.6667, 0.423], ["C", 0.3333, 0.1667, 0.423], ["C", 0.5, 0.5, 0.423], ["C", 0.6667, 0.8333, 0.423], ["C", 0.5, 1.0, 0.423], ["C", 0.6667, 0.3333, 0.423], ["C", 0.8333, 0.6667, 0.423], ["C", 0.8333, 0.1667, 0.423], ["Si", 1.0, 0.5, 0.3813], ["Si", 0.1667, 0.8333, 0.3813], ["Si", 0.0, 0.0, 0.3813], ["Si", 0.1667, 0.3333, 0.3813], ["Si", 0.3333, 0.6667, 0.3813], ["Si", 0.3333, 0.1667, 0.3813], ["Si", 0.5, 0.5, 0.3813], ["Si", 0.6667, 0.8333, 0.3813], ["Si", 0.5, 1.0, 0.3813], ["Si", 0.6667, 0.3333, 0.3813], ["Si", 0.8333, 0.6667, 0.3813], ["Si", 0.8333, 0.1667, 0.3813], ["C", 0.1667, 0.6667, 0.3674], ["C", 0.3333, 0.0, 0.3674], ["C", 0.1667, 0.1667, 0.3674], ["C", 0.3333, 0.5, 0.3674], ["C", 0.5, 0.8333, 0.3674], ["C", 0.5, 0.3333, 0.3674], ["C", 0.6667, 0.6667, 0.3674], ["C", 0.8333, 0.0, 0.3674], ["C", 0.6667, 0.1667, 0.3674], ["C", 0.8333, 0.5, 0.3674], ["C", 0.0, 0.8333, 0.3674], ["C", 0.0, 0.3333, 0.3674], ["H", 0.1667, 0.6667, 0.3439], ["H", 0.3333, 0.0, 0.3439], ["H", 0.1667, 0.1667, 0.3439], ["H", 0.3333, 0.5, 0.3439], ["H", 0.5, 0.8333, 0.3439], ["H", 0.5, 0.3333, 0.3439], ["H", 0.6667, 0.6667, 0.3439], ["H", 0.8333, 0.0, 0.3439], ["H", 0.6667, 0.1667, 0.3439], ["H", 0.8333, 0.5, 0.3439], ["H", 0.0, 0.8333, 0.3439], ["H", 0.0, 0.3333, 0.3439], ["Si", 0.9878, 0.4906, 0.0016], ["Si", 0.1686, 0.8378, 0.9983], ["Si", 0.9849, 0.9835, 0.9992], ["Si", 0.165, 0.3334, 0.0005], ["Si", 0.3333, 0.6676, 0.9979], ["Si", 0.3329, 0.1726, 0.0013], ["Si", 0.4986, 0.5044, 0.0031], ["Si", 0.6606, 0.8387, 0.9989], ["Si", 0.4986, 0.0027, 0.9968], ["Si", 0.6577, 0.3323, 0.0041], ["Si", 0.8369, 0.6695, 0.996], ["Si", 0.8419, 0.1631, 0.9978], ["C", 0.1615, 0.6637, 0.0109], ["C", 0.3339, 0.004, 0.0127], ["C", 0.1591, 0.161, 0.012], ["C", 0.3304, 0.5006, 0.014], ["C", 0.4942, 0.8351, 0.0134], ["C", 0.4948, 0.3353, 0.0168], ["C", 0.6699, 0.6715, 0.0116], ["C", 0.829, 0.9984, 0.015], ["C", 0.67, 0.1669, 0.0115], ["C", 0.828, 0.5017, 0.0144], ["C", 0.0008, 0.8277, 0.0133], ["C", 0.999, 0.3313, 0.014], ["Si", 0.166, 0.6666, 0.0544], ["Si", 0.3334, 0.0003, 0.0549], ["Si", 0.1647, 0.1651, 0.0548], ["Si", 0.3326, 0.5004, 0.0556], ["Si", 0.4992, 0.8342, 0.0547], ["Si", 0.4989, 0.3335, 0.0571], ["Si", 0.6689, 0.6686, 0.0547], ["Si", 0.8323, 0.0, 0.0555], ["Si", 0.6678, 0.1653, 0.0546], ["Si", 0.8329, 0.5017, 0.0558], ["Si", 0.9997, 0.8315, 0.055], ["Si", 0.9993, 0.3322, 0.0556], ["C", 0.1667, 0.5, 0.0691], ["C", 0.3333, 0.8333, 0.0691], ["C", 0.1667, 1.0, 0.0691], ["C", 0.3333, 0.3333, 0.0691], ["C", 0.5, 0.6667, 0.0691], ["C", 0.5, 0.1667, 0.0691], ["C", 0.6667, 0.5, 0.0691], ["C", 0.8333, 0.8333, 0.0691], ["C", 0.6667, 1.0, 0.0691], ["C", 0.8333, 0.3333, 0.0691], ["C", 0.0, 0.6667, 0.0691], ["C", 0.0, 0.1667, 0.0691], ["Si", 0.1667, 0.5, 0.1108], ["Si", 0.3333, 0.8333, 0.1108], ["Si", 0.1667, 1.0, 0.1108], ["Si", 0.3333, 0.3333, 0.1108], ["Si", 0.5, 0.6667, 0.1108], ["Si", 0.5, 0.1667, 0.1108], ["Si", 0.6667, 0.5, 0.1108], ["Si", 0.8333, 0.8333, 0.1108], ["Si", 0.6667, 1.0, 0.1108], ["Si", 0.8333, 0.3333, 0.1108], ["Si", 0.0, 0.6667, 0.1108], ["Si", 0.0, 0.1667, 0.1108], ["C", 0.1667, 0.6667, 0.1247], ["C", 0.3333, 0.0, 0.1247], ["C", 0.1667, 0.1667, 0.1247], ["C", 0.3333, 0.5, 0.1247], ["C", 0.5, 0.8333, 0.1247], ["C", 0.5, 0.3333, 0.1247], ["C", 0.6667, 0.6667, 0.1247], ["C", 0.8333, 0.0, 0.1247], ["C", 0.6667, 0.1667, 0.1247], ["C", 0.8333, 0.5, 0.1247], ["C", 0.0, 0.8333, 0.1247], ["C", 0.0, 0.3333, 0.1247], ["Si", 0.1667, 0.6667, 0.1662], ["Si", 0.3333, 0.0, 0.1662], ["Si", 0.1667, 0.1667, 0.1662], ["Si", 0.3333, 0.5, 0.1662], ["Si", 0.5, 0.8333, 0.1662], ["Si", 0.5, 0.3333, 0.1662], ["Si", 0.6667, 0.6667, 0.1662], ["Si", 0.8333, 0.0, 0.1662], ["Si", 0.6667, 0.1667, 0.1662], ["Si", 0.8333, 0.5, 0.1662], ["Si", 0.0, 0.8333, 0.1662], ["Si", 0.0, 0.3333, 0.1662], ["C", 1.0, 0.5, 0.1799], ["C", 0.1667, 0.8333, 0.1799], ["C", 0.0, 0.0, 0.1799], ["C", 0.1667, 0.3333, 0.1799], ["C", 0.3333, 0.6667, 0.1799], ["C", 0.3333, 0.1667, 0.1799], ["C", 0.5, 0.5, 0.1799], ["C", 0.6667, 0.8333, 0.1799], ["C", 0.5, 1.0, 0.1799], ["C", 0.6667, 0.3333, 0.1799], ["C", 0.8333, 0.6667, 0.1799], ["C", 0.8333, 0.1667, 0.1799], ["Si", 1.0, 0.5, 0.2216], ["Si", 0.1667, 0.8333, 0.2216], ["Si", 0.0, 0.0, 0.2216], ["Si", 0.1667, 0.3333, 0.2216], ["Si", 0.3333, 0.6667, 0.2216], ["Si", 0.3333, 0.1667, 0.2216], ["Si", 0.5, 0.5, 0.2216], ["Si", 0.6667, 0.8333, 0.2216], ["Si", 0.5, 1.0, 0.2216], ["Si", 0.6667, 0.3333, 0.2216], ["Si", 0.8333, 0.6667, 0.2216], ["Si", 0.8333, 0.1667, 0.2216], ["C", 0.1667, 0.6667, 0.2354], ["C", 0.3333, 0.0, 0.2354], ["C", 0.1667, 0.1667, 0.2354], ["C", 0.3333, 0.5, 0.2354], ["C", 0.5, 0.8333, 0.2354], ["C", 0.5, 0.3333, 0.2354], ["C", 0.6667, 0.6667, 0.2354], ["C", 0.8333, 0.0, 0.2354], ["C", 0.6667, 0.1667, 0.2354], ["C", 0.8333, 0.5, 0.2354], ["C", 0.0, 0.8333, 0.2354], ["C", 0.0, 0.3333, 0.2354], ["H", 0.1667, 0.6667, 0.259], ["H", 0.3333, 0.0, 0.259], ["H", 0.1667, 0.1667, 0.259], ["H", 0.3333, 0.5, 0.259], ["H", 0.5, 0.8333, 0.259], ["H", 0.5, 0.3333, 0.259], ["H", 0.6667, 0.6667, 0.259], ["H", 0.8333, 0.0, 0.259], ["H", 0.6667, 0.1667, 0.259], ["H", 0.8333, 0.5, 0.259], ["H", 0.0, 0.8333, 0.259], ["H", 0.0, 0.3333, 0.259], ["P", 0.5669, 0.787, 0.8608], ["Sc", 0.101, 0.4387, 0.6755], ["O", 0.6835, 0.4479, 0.8074], ["N", 0.2369, 0.382, 0.8144], ["O", 0.5244, 0.5142, 0.64], ["N", 0.8849, 0.1438, 0.9595], ["O", 0.4953, 0.4963, 0.9662], ["N", 0.0168, 0.2142, 0.7736], ["O", 0.1616, 0.3413, 0.9644], ["O", 0.6268, 0.0704, 0.7601], ["N", 0.6362, 0.3488, 0.9664], ["Sc", 0.4658, 0.8085, 0.9313], ["O", 0.2975, 0.3628, 0.7611], ["Sc", 0.2418, 0.6271, 0.733], ["N", 0.121, 0.4723, 0.7685], ["N", 0.6562, 0.8643, 0.9618], ["Sc", 0.9141, 0.3792, 0.8917], ["O", 0.8097, 0.1449, 0.6409], ["O", 0.6654, 0.292, 0.7208], ["O", 0.0849, 0.1505, 0.924], ["O", 0.3476, 0.9884, 0.8502], ["N", 0.9261, 0.9163, 0.9652], ["P", 0.1802, 0.3604, 0.7826], ["O", 0.9806, 0.9711, 0.7344], ["O", 0.0395, 0.3583, 0.9201], ["Sc", 0.3359, 0.8344, 0.8255], ["O", 0.7551, 0.0351, 0.801], ["P", 0.677, 0.1175, 0.7923], ["Sc", 0.878, 0.4505, 0.7204], ["N", 0.5401, 0.0836, 0.8118], ["Sc", 0.3412, 0.3538, 0.7186], ["Sc", 0.3148, 0.9961, 0.6659], ["Sc", 0.5634, 0.551, 0.8894], ["O", 0.0197, 0.518, 0.6404], ["O", 0.1655, 0.1864, 0.6859], ["Sc", 0.5298, 0.9448, 0.7249], ["O", 0.5042, 0.3481, 0.6911], ["O", 0.9108, 0.3121, 0.692], ["P", 0.9543, 0.3221, 0.7632], ["Sc", 0.8913, 0.8852, 0.886], ["N", 0.365, 0.1596, 0.7294], ["N", 0.5025, 0.3643, 0.9176], ["O", 0.9509, 0.5722, 0.91], ["O", 0.1734, 0.8573, 0.9623], ["O", 0.8173, 0.1684, 0.8789], ["O", 0.8123, 0.5108, 0.6844], ["P", 0.5733, 0.6656, 0.7527], ["O", 0.7799, 0.9903, 0.7065], ["O", 0.0197, 0.0367, 0.6395], ["O", 0.4766, 0.8169, 0.6837], ["O", 0.0403, 0.7517, 0.7536], ["Sc", 0.7459, 0.6754, 0.8243], ["N", 0.166, 0.3233, 0.6399], ["P", 0.7973, 0.4354, 0.9505], ["O", 0.1694, 0.827, 0.6382], ["Sc", 0.7261, 0.2502, 0.6711], ["Sc", 0.4354, 0.4113, 0.8126], ["O", 0.4771, 0.9539, 0.6375], ["N", 0.5907, 0.1909, 0.8686], ["O", 0.0847, 0.5971, 0.7011], ["Sc", 0.1922, 0.9414, 0.7321], ["O", 0.2559, 0.4813, 0.7057], ["O", 0.8103, 0.9511, 0.9162], ["O", 0.5902, 0.0265, 0.9094], ["P", 0.506, 0.2196, 0.7097], ["O", 0.2693, 0.796, 0.9178], ["O", 0.9225, 0.454, 0.8513], ["N", 0.9601, 0.5957, 0.8038], ["O", 0.4261, 0.2346, 0.8309], ["N", 0.7292, 0.8108, 0.7485], ["N", 0.504, 0.7112, 0.8922], ["N", 0.7286, 0.812, 0.8548], ["O", 0.922, 0.4274, 0.9667], ["O", 0.5931, 0.9531, 0.8588], ["O", 0.3661, 0.2203, 0.9653], ["O", 0.3546, 0.6838, 0.6375], ["P", 0.0459, 0.2464, 0.94], ["O", 0.8405, 0.6778, 0.6391], ["P", 0.4935, 0.365, 0.9512], ["O", 0.46, 0.7174, 0.748], ["O", 0.7548, 0.3367, 0.9233], ["P", 0.8066, 0.4523, 0.7902], ["P", 0.9912, 0.6091, 0.8407], ["O", 0.4581, 0.7332, 0.8349], ["Sc", 0.8899, 0.9812, 0.7784], ["N", 0.9351, 0.8333, 0.7975], ["P", 0.0325, 0.7667, 0.7871], ["P", 0.4796, 0.1338, 0.8402], ["Sc", 0.5111, 0.1516, 0.925], ["P", 0.4918, 0.819, 0.6512], ["O", 0.9106, 0.6861, 0.8522], ["N", 0.0417, 0.8399, 0.9143], ["N", 0.8147, 0.2995, 0.7911], ["Sc", 0.663, 0.5623, 0.6748], ["O", 0.1932, 0.8449, 0.7967], ["O", 0.1445, 0.8887, 0.6907], ["N", 0.8196, 0.7879, 0.6907], ["O", 0.7808, 0.6776, 0.9053], ["O", 0.6625, 0.3206, 0.6378], ["Sc", 0.0012, 0.6939, 0.6706], ["P", 0.2014, 0.884, 0.9276], ["P", 0.8197, 0.9619, 0.95], ["O", 0.152, 0.6897, 0.8461], ["O", 0.5705, 0.6108, 0.7843], ["P", 0.1786, 0.1914, 0.653], ["O", 0.3472, 0.6717, 0.9629], ["N", 0.8463, 0.6126, 0.9553], ["Sc", 0.8257, 0.9612, 0.6651], ["N", 0.5118, 0.0945, 0.6893], ["O", 0.4902, 0.0132, 0.9612], ["N", 0.2987, 0.1563, 0.6401], ["O", 0.3234, 0.8514, 0.7319], ["O", 0.2993, 0.0417, 0.9196], ["P", 0.8292, 0.8784, 0.7196], ["O", 0.5572, 0.5248, 0.8473], ["P", 0.9118, 0.6819, 0.9214], ["O", 0.5472, 0.5538, 0.7283], ["O", 0.8128, 0.4977, 0.7586], ["N", 0.639, 0.8333, 0.6393], ["P", 0.6533, 0.0892, 0.8786]]}, "structure_after_r2scan": {"lattice_angstrom": [[9.228, 5.328, 0.0], [-9.228, 5.328, 0.0], [0.0, 0.0, 45.458]], "sites_fractional": [["Si", 0.0041, 0.5024, 0.6048], ["Si", 0.1699, 0.8335, 0.6023], ["Si", 0.0062, 0.0059, 0.6023], ["Si", 0.1682, 0.3348, 0.6029], ["Si", 0.3351, 0.6661, 0.6005], ["Si", 0.333, 0.1693, 0.6026], ["Si", 0.5062, 0.5029, 0.605], ["Si", 0.6647, 0.8316, 0.6018], ["Si", 0.4993, 0.9956, 0.6004], ["Si", 0.669, 0.3367, 0.6036], ["Si", 0.8379, 0.6698, 0.6036], ["Si", 0.8321, 0.1658, 0.6053], ["C", 0.1684, 0.6665, 0.5888], ["C", 0.3356, 0.0021, 0.5891], ["C", 0.1681, 0.1694, 0.5878], ["C", 0.3364, 0.5004, 0.5896], ["C", 0.5006, 0.8319, 0.5869], ["C", 0.5015, 0.3348, 0.5897], ["C", 0.6704, 0.6685, 0.5892], ["C", 0.8352, 0.0006, 0.5904], ["C", 0.6669, 0.166, 0.59], ["C", 0.8375, 0.5026, 0.5897], ["C", 0.004, 0.8373, 0.5896], ["C", 0.9991, 0.3333, 0.5905], ["Si", 0.1663, 0.666, 0.5474], ["Si", 0.3338, 0.0008, 0.5473], ["Si", 0.1668, 0.1672, 0.547], ["Si", 0.334, 0.4997, 0.5478], ["Si", 0.5, 0.8327, 0.5463], ["Si", 0.5002, 0.3339, 0.548], ["Si", 0.6673, 0.6665, 0.5478], ["Si", 0.8339, 0.0002, 0.5479], ["Si", 0.667, 0.1668, 0.5479], ["Si", 0.8342, 0.5005, 0.5481], ["Si", 0.0004, 0.8341, 0.5477], ["Si", 0.9992, 0.3332, 0.5483], ["C", 0.1667, 0.5, 0.5337], ["C", 0.3333, 0.8333, 0.5337], ["C", 0.1667, 1.0, 0.5337], ["C", 0.3333, 0.3333, 0.5337], ["C", 0.5, 0.6667, 0.5337], ["C", 0.5, 0.1667, 0.5337], ["C", 0.6667, 0.5, 0.5337], ["C", 0.8333, 0.8333, 0.5337], ["C", 0.6667, 1.0, 0.5337], ["C", 0.8333, 0.3333, 0.5337], ["C", 0.0, 0.6667, 0.5337], ["C", 0.0, 0.1667, 0.5337], ["Si", 0.1667, 0.5, 0.4921], ["Si", 0.3333, 0.8333, 0.4921], ["Si", 0.1667, 1.0, 0.4921], ["Si", 0.3333, 0.3333, 0.4921], ["Si", 0.5, 0.6667, 0.4921], ["Si", 0.5, 0.1667, 0.4921], ["Si", 0.6667, 0.5, 0.4921], ["Si", 0.8333, 0.8333, 0.4921], ["Si", 0.6667, 1.0, 0.4921], ["Si", 0.8333, 0.3333, 0.4921], ["Si", 0.0, 0.6667, 0.4921], ["Si", 0.0, 0.1667, 0.4921], ["C", 0.1667, 0.6667, 0.4782], ["C", 0.3333, 0.0, 0.4782], ["C", 0.1667, 0.1667, 0.4782], ["C", 0.3333, 0.5, 0.4782], ["C", 0.5, 0.8333, 0.4782], ["C", 0.5, 0.3333, 0.4782], ["C", 0.6667, 0.6667, 0.4782], ["C", 0.8333, 0.0, 0.4782], ["C", 0.6667, 0.1667, 0.4782], ["C", 0.8333, 0.5, 0.4782], ["C", 0.0, 0.8333, 0.4782], ["C", 0.0, 0.3333, 0.4782], ["Si", 0.1667, 0.6667, 0.4367], ["Si", 0.3333, 0.0, 0.4367], ["Si", 0.1667, 0.1667, 0.4367], ["Si", 0.3333, 0.5, 0.4367], ["Si", 0.5, 0.8333, 0.4367], ["Si", 0.5, 0.3333, 0.4367], ["Si", 0.6667, 0.6667, 0.4367], ["Si", 0.8333, 0.0, 0.4367], ["Si", 0.6667, 0.1667, 0.4367], ["Si", 0.8333, 0.5, 0.4367], ["Si", 0.0, 0.8333, 0.4367], ["Si", 0.0, 0.3333, 0.4367], ["C", 1.0, 0.5, 0.423], ["C", 0.1667, 0.8333, 0.423], ["C", 0.0, 0.0, 0.423], ["C", 0.1667, 0.3333, 0.423], ["C", 0.3333, 0.6667, 0.423], ["C", 0.3333, 0.1667, 0.423], ["C", 0.5, 0.5, 0.423], ["C", 0.6667, 0.8333, 0.423], ["C", 0.5, 1.0, 0.423], ["C", 0.6667, 0.3333, 0.423], ["C", 0.8333, 0.6667, 0.423], ["C", 0.8333, 0.1667, 0.423], ["Si", 1.0, 0.5, 0.3813], ["Si", 0.1667, 0.8333, 0.3813], ["Si", 0.0, 0.0, 0.3813], ["Si", 0.1667, 0.3333, 0.3813], ["Si", 0.3333, 0.6667, 0.3813], ["Si", 0.3333, 0.1667, 0.3813], ["Si", 0.5, 0.5, 0.3813], ["Si", 0.6667, 0.8333, 0.3813], ["Si", 0.5, 1.0, 0.3813], ["Si", 0.6667, 0.3333, 0.3813], ["Si", 0.8333, 0.6667, 0.3813], ["Si", 0.8333, 0.1667, 0.3813], ["C", 0.1667, 0.6667, 0.3674], ["C", 0.3333, 0.0, 0.3674], ["C", 0.1667, 0.1667, 0.3674], ["C", 0.3333, 0.5, 0.3674], ["C", 0.5, 0.8333, 0.3674], ["C", 0.5, 0.3333, 0.3674], ["C", 0.6667, 0.6667, 0.3674], ["C", 0.8333, 0.0, 0.3674], ["C", 0.6667, 0.1667, 0.3674], ["C", 0.8333, 0.5, 0.3674], ["C", 0.0, 0.8333, 0.3674], ["C", 0.0, 0.3333, 0.3674], ["H", 0.1667, 0.6667, 0.3439], ["H", 0.3333, 0.0, 0.3439], ["H", 0.1667, 0.1667, 0.3439], ["H", 0.3333, 0.5, 0.3439], ["H", 0.5, 0.8333, 0.3439], ["H", 0.5, 0.3333, 0.3439], ["H", 0.6667, 0.6667, 0.3439], ["H", 0.8333, 0.0, 0.3439], ["H", 0.6667, 0.1667, 0.3439], ["H", 0.8333, 0.5, 0.3439], ["H", 0.0, 0.8333, 0.3439], ["H", 0.0, 0.3333, 0.3439], ["Si", 0.9912, 0.4939, 0.0013], ["Si", 0.1701, 0.8381, 0.9992], ["Si", 0.9883, 0.9853, 0.999], ["Si", 0.1663, 0.3321, 0.9998], ["Si", 0.3351, 0.6675, 0.9984], ["Si", 0.3369, 0.1737, 0.0012], ["Si", 0.5003, 0.5047, 0.0032], ["Si", 0.6616, 0.8381, 0.0004], ["Si", 0.5004, 0.0023, 0.9978], ["Si", 0.6634, 0.335, 0.0034], ["Si", 0.8373, 0.6673, 0.9983], ["Si", 0.8431, 0.1655, 0.9983], ["C", 0.1639, 0.6652, 0.0113], ["C", 0.3357, 0.0047, 0.0131], ["C", 0.1626, 0.1623, 0.012], ["C", 0.331, 0.4993, 0.0138], ["C", 0.4953, 0.8348, 0.0142], ["C", 0.499, 0.3364, 0.0165], ["C", 0.6701, 0.6712, 0.0127], ["C", 0.8322, 0.9999, 0.0151], ["C", 0.6715, 0.1679, 0.0118], ["C", 0.8311, 0.5012, 0.0153], ["C", 0.0024, 0.8297, 0.0137], ["C", 0.002, 0.3334, 0.0137], ["Si", 0.1661, 0.6665, 0.0545], ["Si", 0.3336, 0.0006, 0.055], ["Si", 0.1653, 0.1651, 0.0547], ["Si", 0.3324, 0.4999, 0.0554], ["Si", 0.499, 0.834, 0.0551], ["Si", 0.4996, 0.3336, 0.0568], ["Si", 0.6684, 0.6681, 0.055], ["Si", 0.833, 0.0004, 0.0556], ["Si", 0.668, 0.1657, 0.0547], ["Si", 0.8332, 0.501, 0.0561], ["Si", 0.0001, 0.8322, 0.0551], ["Si", 0.0, 0.3325, 0.0554], ["C", 0.1667, 0.5, 0.0691], ["C", 0.3333, 0.8333, 0.0691], ["C", 0.1667, 1.0, 0.0691], ["C", 0.3333, 0.3333, 0.0691], ["C", 0.5, 0.6667, 0.0691], ["C", 0.5, 0.1667, 0.0691], ["C", 0.6667, 0.5, 0.0691], ["C", 0.8333, 0.8333, 0.0691], ["C", 0.6667, 1.0, 0.0691], ["C", 0.8333, 0.3333, 0.0691], ["C", 0.0, 0.6667, 0.0691], ["C", 0.0, 0.1667, 0.0691], ["Si", 0.1667, 0.5, 0.1108], ["Si", 0.3333, 0.8333, 0.1108], ["Si", 0.1667, 1.0, 0.1108], ["Si", 0.3333, 0.3333, 0.1108], ["Si", 0.5, 0.6667, 0.1108], ["Si", 0.5, 0.1667, 0.1108], ["Si", 0.6667, 0.5, 0.1108], ["Si", 0.8333, 0.8333, 0.1108], ["Si", 0.6667, 1.0, 0.1108], ["Si", 0.8333, 0.3333, 0.1108], ["Si", 0.0, 0.6667, 0.1108], ["Si", 0.0, 0.1667, 0.1108], ["C", 0.1667, 0.6667, 0.1247], ["C", 0.3333, 0.0, 0.1247], ["C", 0.1667, 0.1667, 0.1247], ["C", 0.3333, 0.5, 0.1247], ["C", 0.5, 0.8333, 0.1247], ["C", 0.5, 0.3333, 0.1247], ["C", 0.6667, 0.6667, 0.1247], ["C", 0.8333, 0.0, 0.1247], ["C", 0.6667, 0.1667, 0.1247], ["C", 0.8333, 0.5, 0.1247], ["C", 0.0, 0.8333, 0.1247], ["C", 0.0, 0.3333, 0.1247], ["Si", 0.1667, 0.6667, 0.1662], ["Si", 0.3333, 0.0, 0.1662], ["Si", 0.1667, 0.1667, 0.1662], ["Si", 0.3333, 0.5, 0.1662], ["Si", 0.5, 0.8333, 0.1662], ["Si", 0.5, 0.3333, 0.1662], ["Si", 0.6667, 0.6667, 0.1662], ["Si", 0.8333, 0.0, 0.1662], ["Si", 0.6667, 0.1667, 0.1662], ["Si", 0.8333, 0.5, 0.1662], ["Si", 0.0, 0.8333, 0.1662], ["Si", 0.0, 0.3333, 0.1662], ["C", 1.0, 0.5, 0.1799], ["C", 0.1667, 0.8333, 0.1799], ["C", 0.0, 0.0, 0.1799], ["C", 0.1667, 0.3333, 0.1799], ["C", 0.3333, 0.6667, 0.1799], ["C", 0.3333, 0.1667, 0.1799], ["C", 0.5, 0.5, 0.1799], ["C", 0.6667, 0.8333, 0.1799], ["C", 0.5, 1.0, 0.1799], ["C", 0.6667, 0.3333, 0.1799], ["C", 0.8333, 0.6667, 0.1799], ["C", 0.8333, 0.1667, 0.1799], ["Si", 1.0, 0.5, 0.2216], ["Si", 0.1667, 0.8333, 0.2216], ["Si", 0.0, 0.0, 0.2216], ["Si", 0.1667, 0.3333, 0.2216], ["Si", 0.3333, 0.6667, 0.2216], ["Si", 0.3333, 0.1667, 0.2216], ["Si", 0.5, 0.5, 0.2216], ["Si", 0.6667, 0.8333, 0.2216], ["Si", 0.5, 1.0, 0.2216], ["Si", 0.6667, 0.3333, 0.2216], ["Si", 0.8333, 0.6667, 0.2216], ["Si", 0.8333, 0.1667, 0.2216], ["C", 0.1667, 0.6667, 0.2354], ["C", 0.3333, 0.0, 0.2354], ["C", 0.1667, 0.1667, 0.2354], ["C", 0.3333, 0.5, 0.2354], ["C", 0.5, 0.8333, 0.2354], ["C", 0.5, 0.3333, 0.2354], ["C", 0.6667, 0.6667, 0.2354], ["C", 0.8333, 0.0, 0.2354], ["C", 0.6667, 0.1667, 0.2354], ["C", 0.8333, 0.5, 0.2354], ["C", 0.0, 0.8333, 0.2354], ["C", 0.0, 0.3333, 0.2354], ["H", 0.1667, 0.6667, 0.259], ["H", 0.3333, 0.0, 0.259], ["H", 0.1667, 0.1667, 0.259], ["H", 0.3333, 0.5, 0.259], ["H", 0.5, 0.8333, 0.259], ["H", 0.5, 0.3333, 0.259], ["H", 0.6667, 0.6667, 0.259], ["H", 0.8333, 0.0, 0.259], ["H", 0.6667, 0.1667, 0.259], ["H", 0.8333, 0.5, 0.259], ["H", 0.0, 0.8333, 0.259], ["H", 0.0, 0.3333, 0.259], ["P", 0.5871, 0.7952, 0.8625], ["Sc", 0.1247, 0.4434, 0.6755], ["O", 0.6855, 0.4286, 0.8077], ["N", 0.2915, 0.3969, 0.8095], ["O", 0.5272, 0.5168, 0.64], ["N", 0.8848, 0.1485, 0.9596], ["O", 0.4983, 0.4963, 0.9663], ["N", 0.0217, 0.2152, 0.7882], ["O", 0.1617, 0.3289, 0.9631], ["O", 0.6289, 0.0736, 0.7601], ["N", 0.6484, 0.3586, 0.9655], ["Sc", 0.4717, 0.8079, 0.9322], ["O", 0.2375, 0.2737, 0.7551], ["Sc", 0.264, 0.6308, 0.7327], ["N", 0.0885, 0.4676, 0.7616], ["N", 0.6573, 0.8663, 0.9636], ["Sc", 0.9059, 0.3694, 0.8917], ["O", 0.8184, 0.153, 0.6415], ["O", 0.6927, 0.2924, 0.7197], ["O", 0.0663, 0.1468, 0.9198], ["O", 0.359, 0.9813, 0.8516], ["N", 0.9326, 0.9278, 0.9642], ["P", 0.1995, 0.3141, 0.7837], ["O", 0.9437, 0.9733, 0.7363], ["O", 0.0437, 0.367, 0.9203], ["Sc", 0.3533, 0.8325, 0.8254], ["O", 0.7509, 0.0313, 0.8019], ["P", 0.6722, 0.1098, 0.792], ["Sc", 0.9081, 0.4659, 0.7212], ["N", 0.5438, 0.0879, 0.8126], ["Sc", 0.3579, 0.3519, 0.7175], ["Sc", 0.3264, 0.0018, 0.6649], ["Sc", 0.5807, 0.562, 0.8938], ["O", 0.0225, 0.5133, 0.641], ["O", 0.1753, 0.1862, 0.6862], ["Sc", 0.5563, 0.9813, 0.7195], ["O", 0.5343, 0.3676, 0.6928], ["O", 0.9374, 0.3243, 0.6946], ["P", 0.9803, 0.3337, 0.7786], ["Sc", 0.9209, 0.9297, 0.8916], ["N", 0.3929, 0.16, 0.7275], ["N", 0.5164, 0.3694, 0.9181], ["O", 0.8971, 0.5489, 0.9173], ["O", 0.1785, 0.8572, 0.9632], ["O", 0.8237, 0.1625, 0.8809], ["O", 0.8388, 0.5229, 0.6858], ["P", 0.5592, 0.6497, 0.7614], ["O", 0.7549, 0.9886, 0.7064], ["O", 0.0216, 0.0358, 0.6404], ["O", 0.4707, 0.8198, 0.6835], ["O", 0.0523, 0.7659, 0.754], ["Sc", 0.7793, 0.703, 0.8295], ["N", 0.1698, 0.3218, 0.6405], ["P", 0.8133, 0.4455, 0.9473], ["O", 0.1768, 0.8305, 0.6379], ["Sc", 0.7595, 0.275, 0.6699], ["Sc", 0.4913, 0.4257, 0.818], ["O", 0.4752, 0.9518, 0.6372], ["N", 0.6041, 0.1926, 0.8697], ["O", 0.1105, 0.6061, 0.7004], ["Sc", 0.2276, 0.9418, 0.7323], ["O", 0.2809, 0.4875, 0.7062], ["O", 0.7973, 0.954, 0.9178], ["O", 0.5896, 0.0212, 0.9103], ["P", 0.5348, 0.2322, 0.7079], ["O", 0.2716, 0.7889, 0.919], ["O", 0.9339, 0.4536, 0.8513], ["N", 0.9634, 0.601, 0.8041], ["O", 0.4301, 0.2321, 0.8359], ["N", 0.6928, 0.8048, 0.7496], ["N", 0.5177, 0.7173, 0.8933], ["N", 0.7568, 0.8361, 0.8583], ["O", 0.9352, 0.4424, 0.9662], ["O", 0.6006, 0.9543, 0.8595], ["O", 0.3765, 0.2219, 0.9651], ["O", 0.3553, 0.6815, 0.6378], ["P", 0.0407, 0.2465, 0.939], ["O", 0.8514, 0.6813, 0.6395], ["P", 0.5051, 0.3688, 0.9516], ["O", 0.4225, 0.664, 0.7634], ["O", 0.7598, 0.3084, 0.9264], ["P", 0.8132, 0.4618, 0.789], ["P", 0.0063, 0.6095, 0.8405], ["O", 0.4818, 0.7344, 0.8361], ["Sc", 0.8756, 0.9658, 0.7785], ["N", 0.9489, 0.8444, 0.7986], ["P", 0.0451, 0.7778, 0.7874], ["P", 0.4866, 0.1304, 0.8424], ["Sc", 0.5223, 0.1531, 0.9276], ["P", 0.4911, 0.819, 0.651], ["O", 0.9384, 0.6921, 0.8546], ["N", 0.0486, 0.8326, 0.9155], ["N", 0.8221, 0.3024, 0.7901], ["Sc", 0.6842, 0.5653, 0.6702], ["O", 0.2032, 0.8493, 0.7981], ["O", 0.1632, 0.8881, 0.6917], ["N", 0.7946, 0.7851, 0.6925], ["O", 0.786, 0.707, 0.9106], ["O", 0.6773, 0.3439, 0.6389], ["Sc", 0.0269, 0.6926, 0.6693], ["P", 0.209, 0.8813, 0.9289], ["P", 0.8173, 0.9668, 0.9513], ["O", 0.1684, 0.6783, 0.8439], ["O", 0.6081, 0.6277, 0.7926], ["P", 0.1804, 0.1881, 0.6531], ["O", 0.3524, 0.6703, 0.9635], ["N", 0.8502, 0.6254, 0.9603], ["Sc", 0.8235, 0.9611, 0.6654], ["N", 0.5365, 0.1132, 0.6852], ["O", 0.4938, 0.0113, 0.9621], ["N", 0.3021, 0.1558, 0.6401], ["O", 0.3526, 0.8533, 0.7328], ["O", 0.3071, 0.038, 0.9206], ["P", 0.7956, 0.8722, 0.7209], ["O", 0.6006, 0.5381, 0.8524], ["P", 0.9055, 0.6991, 0.9276], ["O", 0.5274, 0.5225, 0.7411], ["O", 0.8135, 0.5045, 0.7579], ["N", 0.6403, 0.8366, 0.6397], ["P", 0.6588, 0.0857, 0.8802]]}, "definitions": "The barrier for holes is the channel's valence edge less the insulator's, and that for electrons is the insulator's conduction edge less the channel's. By our own rule, the glass's valence edge passes over one filled level for every 20 anions, which in oxides usually puts it 0.2 to 0.7 eV under the highest, and with nitrogen can put it further. Its conduction edge passes over up to as many empty levels that are spread over fewer than ten atoms.", "notes_on_the_results": {"known_limit": "Against 12 measured cases on GaN and SiC, ten of this method's conduction edges were within about 0.8 eV, as often high as low. MgO's was about 3 eV too low, and that of an oxide of Al and Ti 1.5 eV too high. So a change in the barrier for electrons between insulators was no better than predicting none. "}, "run_times": ["r²SCAN and HSE06 on the channel's crystal (8 atoms): 8 s on 16 vCPUs (Intel Xeon).", "melt, quench and vibrations of the glass with PET-MAD, 6 runs (115 atoms): 2,564 to 2,860 s each on 4 vCPUs (AMD EPYC).", "r²SCAN relaxation of the glass in the DFT code, 6 runs (115 atoms): 207 to 854 s each on 16 vCPUs (AMD EPYC, Intel Xeon).", "levels of the glass in the DFT code, once with HSE06 and twice with dielectric-dependent PBE0, 6 runs (115 atoms): 261 to 494 s each on 16 vCPUs (AMD EPYC).", "melt and quench of the insulator on the channel with PET-MAD, 10 runs (288 atoms): 838 to 5,578 s each on 16 vCPUs (AMD EPYC, Intel Xeon).", "r²SCAN relaxation of the stack in the DFT code, 10 runs (384 atoms): 232 to 477 s each on 16 vCPUs (AMD EPYC, Intel Xeon)."]}